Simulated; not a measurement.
{"formula": "MgSnAsP", "space_group": "I2_12_12_1", "property": "point defect", "of": {"defect": "C on As's site"}, "method": {"name": "HSE06 supercell at one k-point, with the atoms held where r²SCAN+rVV10 left them after a search in PBEsol, and corrected for its size", "program": "VASP 6.6.1, with our DFT code for the band gap and the permittivities, and pydefect 0.10.1 for the correction", "known_error": "Only two deep acceptors' levels were checked, which were 0.06 and 0.13 eV deeper than measured."}, "notes": ["Charges from +1 to −1 were calculated, in a supercell of 48 atoms whose images lie 11.1 Å apart. There, at one mean-value k-point, away from Γ, VASP relaxed eight defect structures with PBEsol, and then, with r²SCAN+rVV10, the best at each charge that the defect held. A relaxation stops, often at its first step in the second functional, once it is predicted to gain under 4 meV more in the first or 8 meV in the second, and that gain is counted. One that runs out of steps may have up to 50 meV left. The size correction (after Kumagai and Oba) uses a static permittivity of 10.9 to 11.8 by axis.", "Only the nearest neighbours are listed, so longer bonds may be left out.", "The remaining notes are on the crystal's structure and ground state.", "The gap in r²SCAN+rVV10 is typically 20 to 30% too narrow, by our tests."], "caution": "Some of these results are doubtful; see the notes after them.", "structure": {"cell": {"a": 5.934, "b": 6.011, "c": 11.674}, "sites": [["Mg", "4c", 0, 0.25, 0.1169], ["Sn", "4c", 0, 0.25, 0.6235], ["As", "4a", 0.7562, 0, 0.25], ["P", "4b", 0.25, 0.9916, 0]], "relaxed_in": "r²SCAN+rVV10", "starting_structure": "a calculated one from the Open Quantum Materials Database"}, "values": {"host_band_gap_eV": 1.71, "stable_charges": [1, -1], "further_charges_may_be_stable": true, "transition_levels": [{"charges": "+1/-1", "above_valence_band_eV": 0.13, "below_conduction_band_eV": 1.58}]}, "ground_state": {"method": "r²SCAN+rVV10", "program": "our DFT code", "energy_above_hull_meV_per_atom": 3, "magnetic_order": "none"}, "notes_on_the_results": {"notes": ["VASP then ran HSE06 on three of the defect's structures and on the perfect cell, with the atoms held. Those are the states that were stable in r²SCAN or might become so, and the hybrid hasn't tested any other charge. The valence-band top is the perfect cell's highest level, moved by r²SCAN's step from its k-point to the true top, and the gap of 1.7 eV is HSE06's by our DFT code. These values leave out spin–orbit coupling, which narrows the ground state's gap by 0.04 eV.", "As the Fermi level rises through the gap, the defect's charge goes from +1 to −1. (+1/−1) lies 0.13 eV above the valence-band top and 1.58 eV below the conduction-band bottom. It takes more than one electron at once, but there the charge 0 lies 0.09 eV higher by a hydrogen-like estimate, so near that a negative U isn't shown.", "Counting from the valence-band top, the study from r²SCAN+rVV10's energies, in the same gap, has (0/−1) shallow, about 0.042 eV from the valence-band top by a hydrogen-like model.", "At a charge of −1, it has 2 Sn at 2.16 Å and 2 Mg at 2.18 Å, where As had 2 Mg at 2.60 Å and 2 Sn at 2.60 Å. At a charge of +1, it has 2 Sn at 2.13 Å and 2 Mg at 2.17 Å, where As had 2 Mg at 2.60 Å and 2 Sn at 2.60 Å, and 2 P atoms have moved 1.0 Å towards the defect's site.", "In HSE06 some of the charge is in a band at a charge of 0, so that state is left out.", "These further numbers aren't settled. A state at a charge of 0 isn't counted, since some of the charge is in a band. If it is counted, then by HSE06's own states, at +1, 0 and −1, (+1/0) lies 0.03 eV above the valence-band top, and (0/−1) lies 0.23 eV above the valence-band top. The energy of so spread a hole depends on the cell. At its one k-point, the perfect crystal's highest filled level lies 0.10 eV below the valence-band top, and the hole gains up to 0.10 eV by exchange with itself.", "A charge of 0 came out stable in r²SCAN, and here its energy is only an estimate, so the level that skips it may be false."]}, "run_times": {"this_property": ["Our DFT code, r²SCAN single point, 2 runs (8 atoms): 4 s (48 k-points) and 14 s (200 k-points) on 4 vCPUs.", "Our DFT code, r²SCAN single point with band energies, 3 runs (8 atoms): from 5 s (5×5×5 k-mesh, bands at 4 k-points) to 22 s (48 k-points, bands at 76 k-points) on 4 vCPUs, summing to 41 s.", "Our DFT code, HSE06 single point with band energies (8 atoms, 75 k-points, bands at 3 k-points): 69 s on 16 vCPUs (AMD EPYC).", "Our DFT code, r²SCAN DFPT Γ-point phonons, permittivity and Born charges with their ground state (8 atoms, 135 k-points, 540-point k-mesh for the density and further k-points of its own for the field's response): 82 s on 16 vCPUs (AMD EPYC).", "pydefect, finite-size charge corrections, 9 runs: 2 to 3 s each on 4 vCPUs, summing to 19 s.", "Its runs, timed or not, include those on the perfect crystal, and the semilocal search for the defect's structures."]}}